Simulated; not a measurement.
{"formula": "Ti2MnFe", "space_group": "P4/mmm", "property": "plasma frequency and Fermi velocity", "method": {"name": "r²SCAN", "program": "The DFT code and BoltzTraP2 26.3.1", "known_error": "In our tests on 28 metals, its plasma frequencies missed the measured ones by 13% in the median and were mostly too high, most of all in the magnets Fe and FeSn, at 1.7 and 2.6 times the measured."}, "notes": ["BoltzTraP2 interpolated the bands from 336 irreducible k-points. The sums over the Fermi surface are at 300 K, without spin–orbit coupling. The plasma frequency is Drude's, unscreened. All electrons are taken to have one mean free path λ, which isn't calculated. Correlations that make electrons heavier are left out.", "These are the figures of the magnetic order that is given, and can change much with that order.", "The remaining notes are on the crystal's structure and ground state.", "r²SCAN puts the magnetic metals Cr, Fe and Co too low in energy beside many of their compounds, so one that has been made can seem unstable, most of all where that element is among its competing phases.", "r²SCAN can give a metal moments that are too large, or that the real one lacks, and can choose the wrong order."], "caution": "The crystal's structure or ground state is in some doubt; see the notes after the results.", "structure": {"cell": {"a": 4.197, "c": 2.959}, "sites": [["Ti", "2e", 0, 0.5, 0.5], ["Mn", "1a", 0, 0, 0], ["Fe", "1c", 0.5, 0.5, 0]], "relaxed_in": "r²SCAN", "starting_structure": "a calculated one from the Open Quantum Materials Database"}, "values": {"plasma_frequency_eV": 4.82, "rms_fermi_velocity_1e5_m_per_s": 4.32, "resistivity_times_mean_free_path_1e-16_ohm_m2": 10.5, "lowest_plasma_frequency_eV": 4.77, "highest_plasma_frequency_eV": 4.94, "resistivity_times_mean_free_path_along_best_axis_1e-16_ohm_m2": 10.2, "resistivity_times_mean_free_path_along_worst_axis_1e-16_ohm_m2": 10.7, "spin_polarisation_of_current_percent": -28}, "ground_state": {"method": "r²SCAN", "program": "dft", "energy_above_hull_meV_per_atom": 18, "magnetic_order": "ferrimagnetic", "kind_of_order_is_decided_in_this_method": false}, "notes_on_the_results": {"notes": ["The plasma frequency is 4.77 eV in the ab plane and 4.94 along c, with a root mean square of 4.82.", "The resistivity times λ is 10.7 × 10⁻¹⁶ Ω m² in the ab plane and 10.2 along c, with a harmonic mean of 10.5.", "The mean plasma frequency is 2.90 eV for the majority spin and 3.86 eV for the minority spin, which add in squares. In these sums the two spins have 0.10 and 0.53 states per eV and atom, with root-mean-square velocities of 6.62 and 3.76 × 10⁵ m/s. With one relaxation time, the current's spin polarisation is 28%, in favour of the minority spin.", "The remaining notes are on the crystal's structure and ground state.", "The magnetic order is undecided, since the lowest states are too close to rank with confidence."]}, "run_times": {"this_property": ["r²SCAN single point with band energies (4 atoms, 3,872 k-points, bands at 150 k-points, spin-polarised): 45 s on 4 vCPUs (Intel Xeon).", "r²SCAN single point with band energies, 2 runs (4 atoms, 3,872 k-points, spin-polarised): 10 s (bands at 336 k-points) and 13 s (bands at 320 k-points) on 16 vCPUs (AMD EPYC).", "BoltzTraP2, band interpolation and Boltzmann transport, 2 runs (4 atoms): 15 s (14 bands, 150 irreducible k-points) and 18 s (13 bands, 336 irreducible k-points) on 4 vCPUs (AMD EPYC).", "Together these used 11 vCPU-minutes."]}}